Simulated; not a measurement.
{"material": "amorphous Be₀.₆Zr₀.₄O₁.₄ on GaN", "family": "amorphous insulators on GaN and silicon carbide", "design": {"channel": "GaN", "host": "Be", "guest": "Zr", "share": 0.4, "nitrogen": 0}, "what": "one periodic stack of amorphous Be₀.₆Zr₀.₄O₁.₄ and GaN(0001), with two interfaces", "formula": "Be32Ga120Zr21H18N120O83", "method": "Quenched from the melt with the learned potential PET-MAD, and partly relaxed in r²SCAN with the channel's inner planes held. The barriers use this stack's line-up, HSE06 edges for the channel, and dielectric-dependent PBE0 edges for the vibrating glass. The channel is two mirrored halves, whose backs are capped with hydrogen and face each other across a gap.", "check_against_measurements": {"summary": "Barriers for holes were compared with 18 photoemission values from three groups, mostly of simple oxides on GaN. A change of insulator within one group's values was 0.63 eV off, against 1.03 eV for predicting no change, but among the metal oxides alone it was hardly better than predicting no change. Barriers for electrons failed the same check (1.6 eV off, no better than no change), and oxynitrides, the interface's own dipole and the other properties are unchecked.", "properties": {"barrier for holes": {"bar": "missed, with an error in a change of 0.63 eV, where 0.5 was allowed and predicting no change gives 1.03", "least_change_taken_as_resolved": "0.65 eV"}}, "failed": {"barrier for electrons": "an error in a change of 1.63 eV, against a bar of 0.50 and 1.60 for predicting no change"}}, "known_limit": "Against 12 measured cases on GaN and SiC, ten of this method's conduction edges were within about 0.8 eV, as often high as low. MgO's was about 3 eV too low, and that of an oxide of Al and Ti 1.5 eV too high. So a change in the barrier for electrons between insulators was no better than predicting none.", "caveats": ["By our own rule, a cell is partly crystallised if its cations' strongest Bragg peak is over half a perfect crystal's. Glassy ones have 0.15 to 0.4 of it, and some lie between.", "The hybrid's gaps of these glasses can miss those of real films by about 2 eV either way. Silica's is 9.9 eV against a measured 8.9 (Afanas'ev and Stesmans, 2000), and MgO's barriers on GaN are 2.3 eV for holes and 0.1 for electrons, against a measured 1.2 and 2.8 (Supardan and colleagues, 2019)."], "quench_ps": 14.4, "partly_crystallised": false, "strongest_bragg_peak_of_the_cations": 0.222, "barriers_ev": {"electrons": 2.164, "holes": 1.129}, "r2scan_gap_at_one_k_point_ev": 2.283, "largest_force_left_ev_angstrom": 0.062, "structure_from_learned_potential": {"lattice_angstrom": [[9.567, 5.524, 0.0], [-9.567, 5.524, 0.0], [0.0, 0.0, 44.54]], "sites_fractional": [["Ga", 0.0062, 0.5049, 0.6313], ["Ga", 0.1616, 0.8367, 0.6284], ["Ga", 0.9987, 0.0019, 0.6317], ["Ga", 0.1728, 0.3404, 0.6298], ["Ga", 0.3381, 0.6772, 0.6311], ["Ga", 0.3406, 0.1728, 0.6309], ["Ga", 0.4995, 0.5029, 0.6278], ["Ga", 0.6669, 0.8346, 0.6294], ["Ga", 0.5029, 0.008, 0.6283], ["Ga", 0.6733, 0.3373, 0.6305], ["Ga", 0.8281, 0.6687, 0.6288], ["Ga", 0.8279, 0.1604, 0.6304], ["N", 0.169, 0.6716, 0.6159], ["N", 0.3317, 0.002, 0.6158], ["N", 0.1693, 0.1696, 0.6175], ["N", 0.3338, 0.5087, 0.615], ["N", 0.5027, 0.8398, 0.6153], ["N", 0.5063, 0.3382, 0.6152], ["N", 0.6646, 0.6688, 0.6139], ["N", 0.8343, 0.9985, 0.615], ["N", 0.6703, 0.1716, 0.6145], ["N", 0.8397, 0.506, 0.6167], ["N", 0.996, 0.8364, 0.6151], ["N", 0.9987, 0.332, 0.6175], ["Ga", 0.1672, 0.6669, 0.5719], ["Ga", 0.3332, 0.0005, 0.5717], ["Ga", 0.1669, 0.1665, 0.5726], ["Ga", 0.3334, 0.5016, 0.5714], ["Ga", 0.5003, 0.8337, 0.5716], ["Ga", 0.5012, 0.3337, 0.5717], ["Ga", 0.6664, 0.6672, 0.5709], ["Ga", 0.8336, 0.9995, 0.5716], ["Ga", 0.6676, 0.1675, 0.5713], ["Ga", 0.8343, 0.5006, 0.5722], ["Ga", 0.9991, 0.8341, 0.5715], ["Ga", 0.9994, 0.3329, 0.5725], ["N", 0.0, 0.5, 0.5573], ["N", 0.1667, 0.8333, 0.5573], ["N", 0.0, 0.0, 0.5573], ["N", 0.1667, 0.3333, 0.5573], ["N", 0.3333, 0.6667, 0.5573], ["N", 0.3333, 0.1667, 0.5573], ["N", 0.5, 0.5, 0.5573], ["N", 0.6667, 0.8333, 0.5573], ["N", 0.5, 0.0, 0.5573], ["N", 0.6667, 0.3333, 0.5573], ["N", 0.8333, 0.6667, 0.5573], ["N", 0.8333, 0.1667, 0.5573], ["Ga", 0.0, 0.5, 0.5133], ["Ga", 0.1667, 0.8333, 0.5133], ["Ga", 0.0, 0.0, 0.5133], ["Ga", 0.1667, 0.3333, 0.5133], ["Ga", 0.3333, 0.6667, 0.5133], ["Ga", 0.3333, 0.1667, 0.5133], ["Ga", 0.5, 0.5, 0.5133], ["Ga", 0.6667, 0.8333, 0.5133], ["Ga", 0.5, 0.0, 0.5133], ["Ga", 0.6667, 0.3333, 0.5133], ["Ga", 0.8333, 0.6667, 0.5133], ["Ga", 0.8333, 0.1667, 0.5133], ["N", 0.1667, 0.6667, 0.4989], ["N", 0.3333, 1.0, 0.4989], ["N", 0.1667, 0.1667, 0.4989], ["N", 0.3333, 0.5, 0.4989], ["N", 0.5, 0.8333, 0.4989], ["N", 0.5, 0.3333, 0.4989], ["N", 0.6667, 0.6667, 0.4989], ["N", 0.8333, 1.0, 0.4989], ["N", 0.6667, 0.1667, 0.4989], ["N", 0.8333, 0.5, 0.4989], ["N", 0.0, 0.8333, 0.4989], ["N", 1.0, 0.3333, 0.4989], ["Ga", 0.1667, 0.6667, 0.455], ["Ga", 0.3333, 1.0, 0.455], ["Ga", 0.1667, 0.1667, 0.455], ["Ga", 0.3333, 0.5, 0.455], ["Ga", 0.5, 0.8333, 0.455], ["Ga", 0.5, 0.3333, 0.455], ["Ga", 0.6667, 0.6667, 0.455], ["Ga", 0.8333, 1.0, 0.455], ["Ga", 0.6667, 0.1667, 0.455], ["Ga", 0.8333, 0.5, 0.455], ["Ga", 0.0, 0.8333, 0.455], ["Ga", 1.0, 0.3333, 0.455], ["N", 0.0, 0.5, 0.4406], ["N", 0.1667, 0.8333, 0.4406], ["N", 0.0, 0.0, 0.4406], ["N", 0.1667, 0.3333, 0.4406], ["N", 0.3333, 0.6667, 0.4406], ["N", 0.3333, 0.1667, 0.4406], ["N", 0.5, 0.5, 0.4406], ["N", 0.6667, 0.8333, 0.4406], ["N", 0.5, 0.0, 0.4406], ["N", 0.6667, 0.3333, 0.4406], ["N", 0.8333, 0.6667, 0.4406], ["N", 0.8333, 0.1667, 0.4406], ["Ga", 0.0, 0.5, 0.3967], ["Ga", 0.1667, 0.8333, 0.3967], ["Ga", 0.0, 0.0, 0.3967], ["Ga", 0.1667, 0.3333, 0.3967], ["Ga", 0.3333, 0.6667, 0.3967], ["Ga", 0.3333, 0.1667, 0.3967], ["Ga", 0.5, 0.5, 0.3967], ["Ga", 0.6667, 0.8333, 0.3967], ["Ga", 0.5, 0.0, 0.3967], ["Ga", 0.6667, 0.3333, 0.3967], ["Ga", 0.8333, 0.6667, 0.3967], ["Ga", 0.8333, 0.1667, 0.3967], ["N", 0.1667, 0.6667, 0.3823], ["N", 0.3333, 1.0, 0.3823], ["N", 0.1667, 0.1667, 0.3823], ["N", 0.3333, 0.5, 0.3823], ["N", 0.5, 0.8333, 0.3823], ["N", 0.5, 0.3333, 0.3823], ["N", 0.6667, 0.6667, 0.3823], ["N", 0.8333, 1.0, 0.3823], ["N", 0.6667, 0.1667, 0.3823], ["N", 0.8333, 0.5, 0.3823], ["N", 0.0, 0.8333, 0.3823], ["N", 1.0, 0.3333, 0.3823], ["H", 0.3333, 1.0, 0.3594], ["H", 0.1667, 0.1667, 0.3594], ["H", 0.3333, 0.5, 0.3594], ["H", 0.5, 0.8333, 0.3594], ["H", 0.6667, 0.6667, 0.3594], ["H", 0.6667, 0.1667, 0.3594], ["H", 0.8333, 0.5, 0.3594], ["H", 0.0, 0.8333, 0.3594], ["H", 1.0, 0.3333, 0.3594], ["Ga", 0.0125, 0.4988, 0.9968], ["Ga", 0.1568, 0.825, 0.9978], ["Ga", 0.9987, 0.994, 0.002], ["Ga", 0.165, 0.3238, 0.0007], ["Ga", 0.3444, 0.6695, 0.9981], ["Ga", 0.3308, 0.163, 0.0007], ["Ga", 0.4978, 0.4984, 0.0079], ["Ga", 0.6718, 0.8349, 0.0006], ["Ga", 0.4974, 0.9972, 0.9965], ["Ga", 0.6655, 0.3287, 0.0006], ["Ga", 0.8327, 0.6615, 0.0017], ["Ga", 0.832, 0.1669, 0.0008], ["N", 0.1744, 0.6675, 0.0126], ["N", 0.3288, 0.9934, 0.0124], ["N", 0.1658, 0.1607, 0.0157], ["N", 0.3293, 0.4957, 0.0147], ["N", 0.506, 0.8387, 0.0141], ["N", 0.4996, 0.3313, 0.0149], ["N", 0.6654, 0.664, 0.0158], ["N", 0.8353, 0.0019, 0.0149], ["N", 0.6615, 0.1609, 0.0145], ["N", 0.8388, 0.4945, 0.0128], ["N", 0.9979, 0.828, 0.0161], ["N", 0.0013, 0.3308, 0.0145], ["Ga", 0.1676, 0.667, 0.057], ["Ga", 0.3328, 0.9978, 0.0571], ["Ga", 0.1665, 0.166, 0.0589], ["Ga", 0.3309, 0.5, 0.059], ["Ga", 0.5007, 0.835, 0.0576], ["Ga", 0.5001, 0.3314, 0.0593], ["Ga", 0.6681, 0.6682, 0.0596], ["Ga", 0.8337, 0.0008, 0.0585], ["Ga", 0.6653, 0.1645, 0.058], ["Ga", 0.8351, 0.499, 0.0574], ["Ga", 0.001, 0.8331, 0.0589], ["Ga", 0.9998, 0.3335, 0.058], ["N", 0.0, 0.5, 0.0727], ["N", 0.1667, 0.8333, 0.0727], ["N", 0.0, 0.0, 0.0727], ["N", 0.1667, 0.3333, 0.0727], ["N", 0.3333, 0.6667, 0.0727], ["N", 0.3333, 0.1667, 0.0727], ["N", 0.5, 0.5, 0.0727], ["N", 0.6667, 0.8333, 0.0727], ["N", 0.5, 0.0, 0.0727], ["N", 0.6667, 0.3333, 0.0727], ["N", 0.8333, 0.6667, 0.0727], ["N", 0.8333, 0.1667, 0.0727], ["Ga", 0.0, 0.5, 0.1166], ["Ga", 0.1667, 0.8333, 0.1166], ["Ga", 0.0, 0.0, 0.1166], ["Ga", 0.1667, 0.3333, 0.1166], ["Ga", 0.3333, 0.6667, 0.1166], ["Ga", 0.3333, 0.1667, 0.1166], ["Ga", 0.5, 0.5, 0.1166], ["Ga", 0.6667, 0.8333, 0.1166], ["Ga", 0.5, 0.0, 0.1166], ["Ga", 0.6667, 0.3333, 0.1166], ["Ga", 0.8333, 0.6667, 0.1166], ["Ga", 0.8333, 0.1667, 0.1166], ["N", 0.1667, 0.6667, 0.131], ["N", 0.3333, 1.0, 0.131], ["N", 0.1667, 0.1667, 0.131], ["N", 0.3333, 0.5, 0.131], ["N", 0.5, 0.8333, 0.131], ["N", 0.5, 0.3333, 0.131], ["N", 0.6667, 0.6667, 0.131], ["N", 0.8333, 1.0, 0.131], ["N", 0.6667, 0.1667, 0.131], ["N", 0.8333, 0.5, 0.131], ["N", 0.0, 0.8333, 0.131], ["N", 1.0, 0.3333, 0.131], ["Ga", 0.1667, 0.6667, 0.1749], ["Ga", 0.3333, 1.0, 0.1749], ["Ga", 0.1667, 0.1667, 0.1749], ["Ga", 0.3333, 0.5, 0.1749], ["Ga", 0.5, 0.8333, 0.1749], ["Ga", 0.5, 0.3333, 0.1749], ["Ga", 0.6667, 0.6667, 0.1749], ["Ga", 0.8333, 1.0, 0.1749], ["Ga", 0.6667, 0.1667, 0.1749], ["Ga", 0.8333, 0.5, 0.1749], ["Ga", 0.0, 0.8333, 0.1749], ["Ga", 1.0, 0.3333, 0.1749], ["N", 0.0, 0.5, 0.1893], ["N", 0.1667, 0.8333, 0.1893], ["N", 0.0, 0.0, 0.1893], ["N", 0.1667, 0.3333, 0.1893], ["N", 0.3333, 0.6667, 0.1893], ["N", 0.3333, 0.1667, 0.1893], ["N", 0.5, 0.5, 0.1893], ["N", 0.6667, 0.8333, 0.1893], ["N", 0.5, 0.0, 0.1893], ["N", 0.6667, 0.3333, 0.1893], ["N", 0.8333, 0.6667, 0.1893], ["N", 0.8333, 0.1667, 0.1893], ["Ga", 0.0, 0.5, 0.2332], ["Ga", 0.1667, 0.8333, 0.2332], ["Ga", 0.0, 0.0, 0.2332], ["Ga", 0.1667, 0.3333, 0.2332], ["Ga", 0.3333, 0.6667, 0.2332], ["Ga", 0.3333, 0.1667, 0.2332], ["Ga", 0.5, 0.5, 0.2332], ["Ga", 0.6667, 0.8333, 0.2332], ["Ga", 0.5, 0.0, 0.2332], ["Ga", 0.6667, 0.3333, 0.2332], ["Ga", 0.8333, 0.6667, 0.2332], ["Ga", 0.8333, 0.1667, 0.2332], ["N", 0.1667, 0.6667, 0.2476], ["N", 0.3333, 1.0, 0.2476], ["N", 0.1667, 0.1667, 0.2476], ["N", 0.3333, 0.5, 0.2476], ["N", 0.5, 0.8333, 0.2476], ["N", 0.5, 0.3333, 0.2476], ["N", 0.6667, 0.6667, 0.2476], ["N", 0.8333, 1.0, 0.2476], ["N", 0.6667, 0.1667, 0.2476], ["N", 0.8333, 0.5, 0.2476], ["N", 0.0, 0.8333, 0.2476], ["N", 1.0, 0.3333, 0.2476], ["H", 0.3333, 1.0, 0.2705], ["H", 0.1667, 0.1667, 0.2705], ["H", 0.3333, 0.5, 0.2705], ["H", 0.5, 0.8333, 0.2705], ["H", 0.6667, 0.6667, 0.2705], ["H", 0.6667, 0.1667, 0.2705], ["H", 0.8333, 0.5, 0.2705], ["H", 0.0, 0.8333, 0.2705], ["H", 1.0, 0.3333, 0.2705], ["O", 0.7584, 0.8748, 0.7908], ["Zr", 0.8828, 0.6955, 0.8771], ["O", 0.9677, 0.0169, 0.8483], ["Be", 0.6289, 0.6525, 0.6815], ["Be", 0.34, 0.7167, 0.7507], ["O", 0.4215, 0.6814, 0.9616], ["O", 0.5084, 0.4986, 0.8255], ["O", 0.2226, 0.2606, 0.8337], ["O", 0.9549, 0.5164, 0.8132], ["O", 0.2671, 0.7727, 0.9206], ["Zr", 0.1403, 0.1201, 0.933], ["Be", 0.0549, 0.209, 0.7585], ["O", 0.7894, 0.6749, 0.6698], ["O", 0.4792, 0.7751, 0.7333], ["Zr", 0.9089, 0.0878, 0.7035], ["Be", 0.4545, 0.591, 0.8399], ["Zr", 0.2869, 0.9218, 0.8656], ["O", 0.5129, 0.7415, 0.8272], ["Zr", 0.7854, 0.876, 0.8354], ["O", 0.5491, 0.7359, 0.9133], ["O", 0.1011, 0.1445, 0.7305], ["O", 0.4633, 0.3131, 0.9044], ["O", 0.8172, 0.1844, 0.9595], ["O", 0.8022, 0.0961, 0.6695], ["Zr", 0.3919, 0.3436, 0.8659], ["Zr", 0.7314, 0.1454, 0.8762], ["Be", 0.1745, 0.3417, 0.8105], ["O", 0.0967, 0.76, 0.8782], ["O", 0.9198, 0.5693, 0.9149], ["O", 0.6769, 0.1368, 0.7809], ["Zr", 0.2046, 0.7447, 0.6983], ["Zr", 0.1614, 0.6081, 0.8162], ["Zr", 0.5499, 0.8966, 0.696], ["O", 0.3577, 0.3826, 0.7185], ["Zr", 0.5474, 0.4665, 0.742], ["Be", 0.8479, 0.8244, 0.948], ["O", 0.4916, 0.0604, 0.8922], ["Be", 0.7936, 0.4358, 0.8998], ["O", 0.1702, 0.2599, 0.7814], ["O", 0.7024, 0.4253, 0.8062], ["O", 0.9768, 0.304, 0.7055], ["Be", 0.5135, 0.8726, 0.8428], ["O", 0.1163, 0.8225, 0.6697], ["O", 0.3846, 0.1958, 0.6707], ["Be", 0.1245, 0.1155, 0.8552], ["O", 0.6787, 0.9733, 0.8518], ["O", 0.4753, 0.9771, 0.8226], ["Zr", 0.5122, 0.18, 0.6991], ["O", 0.0457, 0.5131, 0.6729], ["O", 0.7071, 0.8277, 0.9601], ["O", 0.1897, 0.6397, 0.7367], ["O", 0.9119, 0.8013, 0.9162], ["O", 0.0805, 0.9825, 0.7791], ["O", 0.1763, 0.2067, 0.8878], ["O", 0.8924, 0.8922, 0.7297], ["Be", 0.0524, 0.2566, 0.8958], ["O", 0.3748, 0.936, 0.7154], ["Zr", 0.6766, 0.786, 0.7522], ["O", 0.971, 0.6318, 0.7143], ["Be", 0.3478, 0.8889, 0.8002], ["Be", 0.3038, 0.9965, 0.7388], ["O", 0.2034, 0.3776, 0.6713], ["Be", 0.9469, 0.7046, 0.9396], ["O", 0.4323, 0.5412, 0.8736], ["Be", 0.114, 0.3959, 0.9447], ["O", 0.4375, 0.3424, 0.7832], ["O", 0.5235, 0.0328, 0.6694], ["O", 0.9404, 0.2572, 0.8722], ["Be", 0.4238, 0.4793, 0.7954], ["O", 0.639, 0.2929, 0.96], ["Be", 0.1335, 0.8737, 0.7691], ["O", 0.827, 0.6763, 0.9617], ["O", 0.5087, 0.2847, 0.8408], ["O", 0.0645, 0.4941, 0.9574], ["O", 0.1025, 0.7936, 0.9572], ["O", 0.1269, 0.4143, 0.9105], ["O", 0.7325, 0.6268, 0.7645], ["O", 0.4082, 0.8222, 0.8714], ["Be", 0.0889, 0.405, 0.6841], ["O", 0.1193, 0.5313, 0.8598], ["O", 0.7067, 0.3297, 0.6711], ["Zr", 0.2524, 0.1382, 0.7988], ["Be", 0.2684, 0.2239, 0.725], ["Zr", 0.8388, 0.3871, 0.7078], ["Be", 0.0241, 0.3749, 0.8503], ["Be", 0.0491, 0.9849, 0.744], ["O", 0.2979, 0.5142, 0.8112], ["O", 0.1629, 0.3007, 0.9597], ["O", 0.9095, 0.196, 0.7603], ["O", 0.9828, 0.9865, 0.6741], ["O", 0.2472, 0.0066, 0.9148], ["O", 0.7174, 0.2327, 0.8346], ["Zr", 0.8609, 0.3185, 0.7907], ["Be", 0.3532, 0.4252, 0.6856], ["O", 0.4765, 0.9953, 0.9541], ["O", 0.2327, 0.0515, 0.8433], ["O", 0.7658, 0.4747, 0.8685], ["O", 0.6279, 0.6437, 0.7166], ["O", 0.6397, 0.3806, 0.7216], ["Zr", 0.4849, 0.8773, 0.915], ["Be", 0.5691, 0.6667, 0.8863], ["O", 0.3242, 0.1718, 0.9595], ["O", 0.1327, 0.9031, 0.7313], ["O", 0.2236, 0.8029, 0.8263], ["O", 0.0344, 0.3469, 0.8163], ["Be", 0.6816, 0.3601, 0.8405], ["Be", 0.2088, 0.8686, 0.9322], ["Be", 0.0313, 0.609, 0.7469], ["O", 0.7206, 0.9783, 0.7283], ["O", 0.6332, 0.8008, 0.671], ["Be", 0.83, 0.0939, 0.9338], ["O", 0.3608, 0.1572, 0.732], ["O", 0.9905, 0.9752, 0.9608], ["O", 0.3008, 0.9718, 0.777], ["Be", 0.561, 0.7257, 0.9471], ["O", 0.4908, 0.6093, 0.7729], ["O", 0.0508, 0.7119, 0.7743], ["Be", 0.6101, 0.1061, 0.8123], ["Be", 0.7472, 0.2614, 0.9451], ["Zr", 0.9486, 0.7967, 0.6974], ["O", 0.739, 0.2871, 0.9109], ["Zr", 0.114, 0.5894, 0.9047], ["Be", 0.5452, 0.3875, 0.8119], ["Zr", 0.4695, 0.1695, 0.9288], ["O", 0.492, 0.5175, 0.6687], ["O", 0.9712, 0.1366, 0.92], ["O", 0.8837, 0.7425, 0.8312], ["O", 0.7124, 0.7267, 0.8708], ["Be", 0.4322, 0.6785, 0.7968], ["Zr", 0.8591, 0.6243, 0.7959], ["O", 0.6994, 0.0238, 0.9134], ["Be", 0.7379, 0.1168, 0.7491], ["O", 0.3479, 0.732, 0.6725], ["O", 0.6977, 0.1875, 0.7217], ["O", 0.9056, 0.4487, 0.7546], ["O", 0.3427, 0.7454, 0.7851]]}, "structure_after_r2scan": {"lattice_angstrom": [[9.567, 5.524, 0.0], [-9.567, 5.524, 0.0], [0.0, 0.0, 44.54]], "sites_fractional": [["Ga", 0.0053, 0.5042, 0.6312], ["Ga", 0.16, 0.8354, 0.6285], ["Ga", 0.9971, 0.0009, 0.6316], ["Ga", 0.1713, 0.3394, 0.6297], ["Ga", 0.3365, 0.6764, 0.6311], ["Ga", 0.3391, 0.1718, 0.6309], ["Ga", 0.4977, 0.5018, 0.628], ["Ga", 0.6654, 0.8337, 0.6299], ["Ga", 0.5011, 0.0065, 0.6285], ["Ga", 0.6718, 0.3362, 0.6306], ["Ga", 0.8261, 0.6675, 0.629], ["Ga", 0.8256, 0.1587, 0.6303], ["N", 0.168, 0.6711, 0.6158], ["N", 0.3301, 0.001, 0.6158], ["N", 0.1681, 0.1688, 0.6174], ["N", 0.3323, 0.5079, 0.615], ["N", 0.5016, 0.839, 0.6154], ["N", 0.5053, 0.3376, 0.6153], ["N", 0.6628, 0.668, 0.614], ["N", 0.8328, 0.9972, 0.615], ["N", 0.6684, 0.1705, 0.6145], ["N", 0.8384, 0.5052, 0.6167], ["N", 0.9944, 0.8353, 0.6152], ["N", 0.9972, 0.331, 0.6174], ["Ga", 0.1672, 0.667, 0.5719], ["Ga", 0.333, 0.0003, 0.5718], ["Ga", 0.1667, 0.1665, 0.5726], ["Ga", 0.3332, 0.5016, 0.5715], ["Ga", 0.5003, 0.8338, 0.5718], ["Ga", 0.5012, 0.3338, 0.5718], ["Ga", 0.6662, 0.6672, 0.5711], ["Ga", 0.8333, 0.9992, 0.5717], ["Ga", 0.6673, 0.1674, 0.5714], ["Ga", 0.8342, 0.5006, 0.5723], ["Ga", 0.9988, 0.8339, 0.5716], ["Ga", 0.9991, 0.3327, 0.5726], ["N", 0.0, 0.5, 0.5573], ["N", 0.1667, 0.8333, 0.5573], ["N", 0.0, 0.0, 0.5573], ["N", 0.1667, 0.3333, 0.5573], ["N", 0.3333, 0.6667, 0.5573], ["N", 0.3333, 0.1667, 0.5573], ["N", 0.5, 0.5, 0.5573], ["N", 0.6667, 0.8333, 0.5573], ["N", 0.5, 0.0, 0.5573], ["N", 0.6667, 0.3333, 0.5573], ["N", 0.8333, 0.6667, 0.5573], ["N", 0.8333, 0.1667, 0.5573], ["Ga", 0.0, 0.5, 0.5133], ["Ga", 0.1667, 0.8333, 0.5133], ["Ga", 0.0, 0.0, 0.5133], ["Ga", 0.1667, 0.3333, 0.5133], ["Ga", 0.3333, 0.6667, 0.5133], ["Ga", 0.3333, 0.1667, 0.5133], ["Ga", 0.5, 0.5, 0.5133], ["Ga", 0.6667, 0.8333, 0.5133], ["Ga", 0.5, 0.0, 0.5133], ["Ga", 0.6667, 0.3333, 0.5133], ["Ga", 0.8333, 0.6667, 0.5133], ["Ga", 0.8333, 0.1667, 0.5133], ["N", 0.1667, 0.6667, 0.4989], ["N", 0.3333, 1.0, 0.4989], ["N", 0.1667, 0.1667, 0.4989], ["N", 0.3333, 0.5, 0.4989], ["N", 0.5, 0.8333, 0.4989], ["N", 0.5, 0.3333, 0.4989], ["N", 0.6667, 0.6667, 0.4989], ["N", 0.8333, 1.0, 0.4989], ["N", 0.6667, 0.1667, 0.4989], ["N", 0.8333, 0.5, 0.4989], ["N", 0.0, 0.8333, 0.4989], ["N", 1.0, 0.3333, 0.4989], ["Ga", 0.1667, 0.6667, 0.455], ["Ga", 0.3333, 1.0, 0.455], ["Ga", 0.1667, 0.1667, 0.455], ["Ga", 0.3333, 0.5, 0.455], ["Ga", 0.5, 0.8333, 0.455], ["Ga", 0.5, 0.3333, 0.455], ["Ga", 0.6667, 0.6667, 0.455], ["Ga", 0.8333, 1.0, 0.455], ["Ga", 0.6667, 0.1667, 0.455], ["Ga", 0.8333, 0.5, 0.455], ["Ga", 0.0, 0.8333, 0.455], ["Ga", 1.0, 0.3333, 0.455], ["N", 0.0, 0.5, 0.4406], ["N", 0.1667, 0.8333, 0.4406], ["N", 0.0, 0.0, 0.4406], ["N", 0.1667, 0.3333, 0.4406], ["N", 0.3333, 0.6667, 0.4406], ["N", 0.3333, 0.1667, 0.4406], ["N", 0.5, 0.5, 0.4406], ["N", 0.6667, 0.8333, 0.4406], ["N", 0.5, 0.0, 0.4406], ["N", 0.6667, 0.3333, 0.4406], ["N", 0.8333, 0.6667, 0.4406], ["N", 0.8333, 0.1667, 0.4406], ["Ga", 0.0, 0.5, 0.3967], ["Ga", 0.1667, 0.8333, 0.3967], ["Ga", 0.0, 0.0, 0.3967], ["Ga", 0.1667, 0.3333, 0.3967], ["Ga", 0.3333, 0.6667, 0.3967], ["Ga", 0.3333, 0.1667, 0.3967], ["Ga", 0.5, 0.5, 0.3967], ["Ga", 0.6667, 0.8333, 0.3967], ["Ga", 0.5, 0.0, 0.3967], ["Ga", 0.6667, 0.3333, 0.3967], ["Ga", 0.8333, 0.6667, 0.3967], ["Ga", 0.8333, 0.1667, 0.3967], ["N", 0.1667, 0.6667, 0.3823], ["N", 0.3333, 1.0, 0.3823], ["N", 0.1667, 0.1667, 0.3823], ["N", 0.3333, 0.5, 0.3823], ["N", 0.5, 0.8333, 0.3823], ["N", 0.5, 0.3333, 0.3823], ["N", 0.6667, 0.6667, 0.3823], ["N", 0.8333, 1.0, 0.3823], ["N", 0.6667, 0.1667, 0.3823], ["N", 0.8333, 0.5, 0.3823], ["N", 0.0, 0.8333, 0.3823], ["N", 1.0, 0.3333, 0.3823], ["H", 0.3333, 1.0, 0.3594], ["H", 0.1667, 0.1667, 0.3594], ["H", 0.3333, 0.5, 0.3594], ["H", 0.5, 0.8333, 0.3594], ["H", 0.6667, 0.6667, 0.3594], ["H", 0.6667, 0.1667, 0.3594], ["H", 0.8333, 0.5, 0.3594], ["H", 0.0, 0.8333, 0.3594], ["H", 1.0, 0.3333, 0.3594], ["Ga", 0.0126, 0.4989, 0.9966], ["Ga", 0.1545, 0.8238, 0.997], ["Ga", 0.9991, 0.9942, 0.0014], ["Ga", 0.1652, 0.3243, 0.0005], ["Ga", 0.3446, 0.6717, 0.9977], ["Ga", 0.3306, 0.163, 0.0003], ["Ga", 0.4986, 0.4986, 0.0078], ["Ga", 0.6731, 0.8365, 0.0015], ["Ga", 0.4959, 0.9966, 0.9963], ["Ga", 0.665, 0.3283, 0.0004], ["Ga", 0.8321, 0.6612, 0.0016], ["Ga", 0.8315, 0.1674, 0.0005], ["N", 0.174, 0.6681, 0.0124], ["N", 0.3274, 0.9927, 0.0123], ["N", 0.1659, 0.1609, 0.0155], ["N", 0.3302, 0.4974, 0.0142], ["N", 0.5064, 0.839, 0.0143], ["N", 0.4994, 0.3311, 0.0147], ["N", 0.6658, 0.6644, 0.016], ["N", 0.8372, 0.0039, 0.0149], ["N", 0.6611, 0.1605, 0.0145], ["N", 0.8386, 0.4943, 0.0126], ["N", 0.9975, 0.828, 0.0158], ["N", 0.0014, 0.3311, 0.0143], ["Ga", 0.1676, 0.6673, 0.0568], ["Ga", 0.3323, 0.9975, 0.0569], ["Ga", 0.1664, 0.1658, 0.0586], ["Ga", 0.3308, 0.5002, 0.0587], ["Ga", 0.5006, 0.8352, 0.0577], ["Ga", 0.5, 0.3313, 0.0592], ["Ga", 0.6682, 0.6681, 0.0596], ["Ga", 0.8343, 0.0014, 0.0585], ["Ga", 0.6651, 0.1643, 0.0579], ["Ga", 0.8351, 0.4989, 0.0573], ["Ga", 0.001, 0.8332, 0.0587], ["Ga", 0.9997, 0.3335, 0.0578], ["N", 0.0, 0.5, 0.0727], ["N", 0.1667, 0.8333, 0.0727], ["N", 0.0, 0.0, 0.0727], ["N", 0.1667, 0.3333, 0.0727], ["N", 0.3333, 0.6667, 0.0727], ["N", 0.3333, 0.1667, 0.0727], ["N", 0.5, 0.5, 0.0727], ["N", 0.6667, 0.8333, 0.0727], ["N", 0.5, 0.0, 0.0727], ["N", 0.6667, 0.3333, 0.0727], ["N", 0.8333, 0.6667, 0.0727], ["N", 0.8333, 0.1667, 0.0727], ["Ga", 0.0, 0.5, 0.1166], ["Ga", 0.1667, 0.8333, 0.1166], ["Ga", 0.0, 0.0, 0.1166], ["Ga", 0.1667, 0.3333, 0.1166], ["Ga", 0.3333, 0.6667, 0.1166], ["Ga", 0.3333, 0.1667, 0.1166], ["Ga", 0.5, 0.5, 0.1166], ["Ga", 0.6667, 0.8333, 0.1166], ["Ga", 0.5, 0.0, 0.1166], ["Ga", 0.6667, 0.3333, 0.1166], ["Ga", 0.8333, 0.6667, 0.1166], ["Ga", 0.8333, 0.1667, 0.1166], ["N", 0.1667, 0.6667, 0.131], ["N", 0.3333, 1.0, 0.131], ["N", 0.1667, 0.1667, 0.131], ["N", 0.3333, 0.5, 0.131], ["N", 0.5, 0.8333, 0.131], ["N", 0.5, 0.3333, 0.131], ["N", 0.6667, 0.6667, 0.131], ["N", 0.8333, 1.0, 0.131], ["N", 0.6667, 0.1667, 0.131], ["N", 0.8333, 0.5, 0.131], ["N", 0.0, 0.8333, 0.131], ["N", 1.0, 0.3333, 0.131], ["Ga", 0.1667, 0.6667, 0.1749], ["Ga", 0.3333, 1.0, 0.1749], ["Ga", 0.1667, 0.1667, 0.1749], ["Ga", 0.3333, 0.5, 0.1749], ["Ga", 0.5, 0.8333, 0.1749], ["Ga", 0.5, 0.3333, 0.1749], ["Ga", 0.6667, 0.6667, 0.1749], ["Ga", 0.8333, 1.0, 0.1749], ["Ga", 0.6667, 0.1667, 0.1749], ["Ga", 0.8333, 0.5, 0.1749], ["Ga", 0.0, 0.8333, 0.1749], ["Ga", 1.0, 0.3333, 0.1749], ["N", 0.0, 0.5, 0.1893], ["N", 0.1667, 0.8333, 0.1893], ["N", 0.0, 0.0, 0.1893], ["N", 0.1667, 0.3333, 0.1893], ["N", 0.3333, 0.6667, 0.1893], ["N", 0.3333, 0.1667, 0.1893], ["N", 0.5, 0.5, 0.1893], ["N", 0.6667, 0.8333, 0.1893], ["N", 0.5, 0.0, 0.1893], ["N", 0.6667, 0.3333, 0.1893], ["N", 0.8333, 0.6667, 0.1893], ["N", 0.8333, 0.1667, 0.1893], ["Ga", 0.0, 0.5, 0.2332], ["Ga", 0.1667, 0.8333, 0.2332], ["Ga", 0.0, 0.0, 0.2332], ["Ga", 0.1667, 0.3333, 0.2332], ["Ga", 0.3333, 0.6667, 0.2332], ["Ga", 0.3333, 0.1667, 0.2332], ["Ga", 0.5, 0.5, 0.2332], ["Ga", 0.6667, 0.8333, 0.2332], ["Ga", 0.5, 0.0, 0.2332], ["Ga", 0.6667, 0.3333, 0.2332], ["Ga", 0.8333, 0.6667, 0.2332], ["Ga", 0.8333, 0.1667, 0.2332], ["N", 0.1667, 0.6667, 0.2476], ["N", 0.3333, 1.0, 0.2476], ["N", 0.1667, 0.1667, 0.2476], ["N", 0.3333, 0.5, 0.2476], ["N", 0.5, 0.8333, 0.2476], ["N", 0.5, 0.3333, 0.2476], ["N", 0.6667, 0.6667, 0.2476], ["N", 0.8333, 1.0, 0.2476], ["N", 0.6667, 0.1667, 0.2476], ["N", 0.8333, 0.5, 0.2476], ["N", 0.0, 0.8333, 0.2476], ["N", 1.0, 0.3333, 0.2476], ["H", 0.3333, 1.0, 0.2705], ["H", 0.1667, 0.1667, 0.2705], ["H", 0.3333, 0.5, 0.2705], ["H", 0.5, 0.8333, 0.2705], ["H", 0.6667, 0.6667, 0.2705], ["H", 0.6667, 0.1667, 0.2705], ["H", 0.8333, 0.5, 0.2705], ["H", 0.0, 0.8333, 0.2705], ["H", 1.0, 0.3333, 0.2705], ["O", 0.76, 0.8788, 0.7896], ["Zr", 0.8776, 0.6898, 0.8759], ["O", 0.97, 0.0151, 0.8483], ["Be", 0.6242, 0.6498, 0.6818], ["Be", 0.3341, 0.7104, 0.7512], ["O", 0.4203, 0.6929, 0.9604], ["O", 0.5115, 0.4965, 0.8249], ["O", 0.2211, 0.2567, 0.8336], ["O", 0.9558, 0.5131, 0.812], ["O", 0.2603, 0.77, 0.919], ["Zr", 0.1404, 0.1199, 0.9326], ["Be", 0.0478, 0.2017, 0.7582], ["O", 0.7858, 0.6727, 0.6698], ["O", 0.4717, 0.7705, 0.7332], ["Zr", 0.9027, 0.0832, 0.7032], ["Be", 0.5288, 0.6191, 0.844], ["Zr", 0.2825, 0.914, 0.8655], ["O", 0.5143, 0.7355, 0.8269], ["Zr", 0.7903, 0.8814, 0.8334], ["O", 0.5568, 0.7382, 0.9146], ["O", 0.0945, 0.1397, 0.7301], ["O", 0.4589, 0.3074, 0.9039], ["O", 0.815, 0.1828, 0.9592], ["O", 0.7971, 0.0921, 0.6692], ["Zr", 0.3898, 0.3433, 0.8651], ["Zr", 0.7224, 0.1373, 0.8761], ["Be", 0.1667, 0.3333, 0.81], ["O", 0.0864, 0.7529, 0.8779], ["O", 0.9102, 0.5618, 0.9149], ["O", 0.6719, 0.1318, 0.7809], ["Zr", 0.1996, 0.7385, 0.698], ["Zr", 0.1607, 0.5971, 0.8173], ["Zr", 0.545, 0.8944, 0.6964], ["O", 0.3518, 0.379, 0.7186], ["Zr", 0.5404, 0.4608, 0.7426], ["Be", 0.8443, 0.8223, 0.9481], ["O", 0.485, 0.0531, 0.8924], ["Be", 0.7845, 0.4297, 0.8994], ["O", 0.1595, 0.2465, 0.7816], ["O", 0.6991, 0.4171, 0.8055], ["O", 0.9702, 0.2995, 0.7043], ["Be", 0.5121, 0.8653, 0.8426], ["O", 0.1129, 0.8181, 0.6696], ["O", 0.3813, 0.1937, 0.6707], ["Be", 0.126, 0.1139, 0.8555], ["O", 0.679, 0.9706, 0.8509], ["O", 0.4714, 0.9697, 0.8226], ["Zr", 0.5055, 0.1752, 0.6994], ["O", 0.048, 0.5141, 0.6725], ["O", 0.7082, 0.8311, 0.961], ["O", 0.1845, 0.6365, 0.7367], ["O", 0.8931, 0.7889, 0.9151], ["O", 0.074, 0.977, 0.7787], ["O", 0.1734, 0.2038, 0.8879], ["O", 0.8871, 0.8873, 0.7294], ["Be", 0.0451, 0.2493, 0.896], ["O", 0.3706, 0.9344, 0.7152], ["Zr", 0.6694, 0.7805, 0.7521], ["O", 0.9659, 0.627, 0.7136], ["Be", 0.3416, 0.8804, 0.8004], ["Be", 0.2979, 0.9916, 0.7386], ["O", 0.2004, 0.375, 0.6711], ["Be", 0.9352, 0.6953, 0.9388], ["O", 0.4424, 0.5399, 0.8747], ["Be", 0.1094, 0.3916, 0.9447], ["O", 0.4303, 0.3369, 0.7835], ["O", 0.52, 0.0303, 0.6694], ["O", 0.9318, 0.2485, 0.8729], ["Be", 0.4168, 0.4754, 0.7963], ["O", 0.6361, 0.2901, 0.96], ["Be", 0.127, 0.8696, 0.7688], ["O", 0.8202, 0.6721, 0.9617], ["O", 0.5047, 0.28, 0.8403], ["O", 0.0628, 0.493, 0.9571], ["O", 0.0948, 0.7856, 0.9564], ["O", 0.1196, 0.4075, 0.9105], ["O", 0.726, 0.6207, 0.7647], ["O", 0.41, 0.8171, 0.8717], ["Be", 0.0852, 0.4019, 0.6838], ["O", 0.108, 0.5216, 0.8607], ["O", 0.7038, 0.3273, 0.6711], ["Zr", 0.2465, 0.1309, 0.7986], ["Be", 0.2619, 0.2201, 0.7252], ["Zr", 0.8326, 0.3831, 0.7078], ["Be", 0.0147, 0.3651, 0.8508], ["Be", 0.0431, 0.9798, 0.7437], ["O", 0.2843, 0.5009, 0.8073], ["O", 0.1607, 0.2993, 0.9596], ["O", 0.9048, 0.1934, 0.7597], ["O", 0.9788, 0.9841, 0.6738], ["O", 0.2405, 0.0021, 0.9149], ["O", 0.7123, 0.2268, 0.8348], ["Zr", 0.8563, 0.3137, 0.7904], ["Be", 0.3493, 0.4231, 0.6858], ["O", 0.4697, 0.9911, 0.9542], ["O", 0.2303, 0.0452, 0.8435], ["O", 0.7605, 0.4701, 0.8679], ["O", 0.6228, 0.6389, 0.7167], ["O", 0.6323, 0.3757, 0.7215], ["Zr", 0.4788, 0.8703, 0.9157], ["Be", 0.5697, 0.6629, 0.8889], ["O", 0.3232, 0.1714, 0.9593], ["O", 0.128, 0.9007, 0.7308], ["O", 0.2194, 0.7934, 0.8268], ["O", 0.0247, 0.3346, 0.8172], ["Be", 0.6762, 0.3529, 0.84], ["Be", 0.2023, 0.864, 0.9317], ["Be", 0.0249, 0.6048, 0.7464], ["O", 0.7152, 0.9739, 0.7283], ["O", 0.6294, 0.7986, 0.6712], ["Be", 0.8254, 0.0886, 0.9338], ["O", 0.3534, 0.1527, 0.7323], ["O", 0.991, 0.9707, 0.9602], ["O", 0.2942, 0.9646, 0.777], ["Be", 0.5628, 0.7303, 0.9482], ["O", 0.4874, 0.6052, 0.773], ["O", 0.0407, 0.7089, 0.7729], ["Be", 0.6054, 0.0997, 0.8123], ["Be", 0.7436, 0.2589, 0.9448], ["Zr", 0.9449, 0.7935, 0.6974], ["O", 0.73, 0.2817, 0.9107], ["Zr", 0.1046, 0.5818, 0.9053], ["Be", 0.5419, 0.3812, 0.8113], ["Zr", 0.4676, 0.1671, 0.9283], ["O", 0.4879, 0.5152, 0.6687], ["O", 0.9665, 0.1297, 0.9201], ["O", 0.8789, 0.7381, 0.8306], ["O", 0.6913, 0.7131, 0.866], ["Be", 0.4245, 0.6675, 0.7979], ["Zr", 0.8549, 0.6186, 0.7953], ["O", 0.6942, 0.0193, 0.9136], ["Be", 0.7324, 0.1122, 0.749], ["O", 0.3447, 0.7303, 0.6722], ["O", 0.6913, 0.1822, 0.7216], ["O", 0.8996, 0.4442, 0.7542], ["O", 0.3388, 0.739, 0.7857]]}, "definitions": "The barrier for holes is the channel's valence edge less the insulator's, and that for electrons is the insulator's conduction edge less the channel's. By our own rule, the glass's valence edge passes over one filled level for every 20 anions, which in oxides usually puts it 0.2 to 0.7 eV under the highest, and with nitrogen can put it further. Its conduction edge passes over up to as many empty levels that are spread over fewer than ten atoms.", "run_times": ["r²SCAN and HSE06 on the channel's crystal (4 atoms): 11 s on 16 vCPUs (Intel Xeon).", "melt, quench and vibrations of the glass with PET-MAD, 6 runs (120 atoms): 2,564 to 3,360 s each on 4 vCPUs (AMD EPYC).", "r²SCAN relaxation of the glass in the DFT code, 6 runs (120 atoms): 174 to 343 s each on 16 vCPUs (AMD EPYC, Intel Xeon).", "levels of the glass in the DFT code, once with HSE06 and twice with dielectric-dependent PBE0, 6 runs (120 atoms): 174 to 747 s each on 16 vCPUs (AMD EPYC, Intel Xeon).", "melt and quench of the insulator on the channel with PET-MAD, 10 runs (304 atoms): 1,406 to 2,972 s each on 16 vCPUs (AMD EPYC).", "r²SCAN relaxation of the stack in the DFT code, 10 runs (394 atoms): 328 to 767 s each on 16 vCPUs (AMD EPYC, Intel Xeon)."]}